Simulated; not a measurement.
{"formula": "LiAc2SbS6", "space_group": "P2_1/c", "property": "Mössbauer parameters", "of": {"nucleus": "121Sb"}, "method": {"name": "r²SCAN", "program": "dft", "known_error": "In our tests its isomer shifts missed 16 measured ones by 0.5 mm/s on average, and its quadrupole couplings missed 83 measured ones of various elements, three of them Sb's, by 10% in the median."}, "notes": ["The parameters are for atoms at rest. Velocities are for the γ ray of 37.13 keV. The coupling is eQVzz, for the ground level's tabulated quadrupole moment Q of −543 mb (Stone, IAEA, INDC(NDS)-0833, 2021).", "The isomer shift is against InSb, from the density at the nucleus by a straight line that is fitted to the measured shifts of 16 sites. In our tests that line put InSb itself at +0.47 mm/s, and not at zero. How well it ranks similar crystals hasn't been tested.", "Spin–orbit coupling is left out, which can move the gradients at and beside Sb. In our tests it moved some heavy elements' by next to nothing, and Bi's in Bi₂Se₃ by over half.", "The remaining notes are on the crystal's structure and ground state.", "The gap in r²SCAN is typically 20 to 30% too narrow, by our tests."], "values": {"sites": {"Sb": {"isomer_shift_mm_per_s": 2.89, "quadrupole_coupling_mm_per_s": -2.34, "Vzz_1e21_V_per_m2": 5.33, "asymmetry": 0.13, "Vzz_axis": "towards a neighbouring S"}}}, "structure": {"cell": {"a": 6.703, "b": 7.329, "c": 11.704, "beta": 124.41}, "sites": [["Li", "2a", 0, 0, 0], ["Ac", "4e", 0.2213, 0.0927, 0.751], ["Sb", "2d", 0.5, 0, 0.5], ["S", "4e", 0.1446, 0.1817, 0.4525], ["S", "4e", 0.2712, 0.7009, 0.4545], ["S", "4e", 0.3468, 0.0141, 0.251]], "relaxed_in": "r²SCAN", "starting_structure": "a calculated one from the Alexandria database"}, "ground_state": {"method": "r²SCAN", "program": "dft", "energy_above_hull_meV_per_atom": 31, "magnetic_order": "none"}, "notes_on_the_results": {"notes": ["By Löwdin's projections, Sb's valence shell holds 1.33 s and 2.39 p electrons, of which the p orbital along the axis of Vzz holds 0.79 electrons, and the two across it 0.80 each on average. These counts move charge from anions to cations, so they compare only between sites with like neighbours, and to about 0.03 electron. In our tests an imbalance of under 0.2 electron followed the gradient poorly. In a few test crystals an s electron was worth about −19 mm/s of shift, and a p electron +1."]}, "run_times": {"this_property": ["r²SCAN single point with electric field gradients (20 atoms, 90 k-points): 17 s on 16 vCPUs (Intel Xeon).", "r²SCAN single point (20 atoms, 90 k-points): 30 s on 16 vCPUs (Intel Xeon).", "Together these used 13 vCPU-minutes."]}}